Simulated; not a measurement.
{"formula": "YIrF7", "space_group": "P2_1/c", "property": "refractive index and optical absorption", "method": {"name": "r²SCAN by independent particles, moved to HSE06's gap, without excitons, local fields, phonons or spin–orbit coupling", "program": "dft", "known_error": "We have no test on magnets, and in our tests on 54 other crystals with direct gaps over 1.2 eV, it missed the refractive index measured below the gap by 3% on average."}, "notes": ["Spin–orbit coupling, which is left out, may change the gap and this spectrum.", "The onsets share the error of HSE06's gap. In our one test on a magnet of a 4d or 5d metal HSE06's gap was about 2 eV wider than the measured one, and in 44 magnetic insulators of 3d metals it missed by 0.7 eV on average.", "The remaining notes are on the crystal's structure and ground state.", "With spin–orbit coupling a gap in r²SCAN is usually too narrow, so it needn't be nearer the real one than the gap without.", "The magnetic orders were compared without spin–orbit coupling, which is strong on Ir, and can change which is lowest.", "r²SCAN can choose the wrong magnetic order, or give one to a crystal that really has none."], "caution": "Some of these results are doubtful; see the notes after them.", "values": {"refractive_index_at_long_wavelengths": 1.64, "electronic_permittivity": 2.68, "refractive_index_at_589_nm": 1.79, "refractive_index_at_589_nm_by_polarisation": {"at 26° from a": 1.67, "along b": 1.72, "at 53° from c": 1.96}, "birefringence_at_long_wavelengths": 0.069, "birefringence_at_589_nm": 0.295, "abbe_number": null, "onset_of_direct_absorption_at_1_per_μm_eV": 2.26, "onset_above_band_gap_eV": 0.0, "onset_of_direct_absorption_at_10_per_μm_eV": 2.27, "direct_absorption_at_589_nm_per_μm": 0, "efficiency_of_an_ideal_solar_cell_0.5_μm_thick_by_direct_absorption_percent": 8.9}, "structure": {"cell": {"a": 8.79, "b": 5.517, "c": 11.79, "beta": 117.02}, "sites": [["Y", "4e", 0.1874, 0.2351, 0.2656], ["Ir", "4e", 0.2722, 0.7437, 0.0437], ["F", "4e", 0.028, 0.7437, 0.9503], ["F", "4e", 0.0296, 0.5885, 0.7302], ["F", "4e", 0.2527, 0.5538, 0.1736], ["F", "4e", 0.2728, 0.0377, 0.1389], ["F", "4e", 0.2795, 0.0578, 0.4551], ["F", "4e", 0.293, 0.5633, 0.416], ["F", "4e", 0.4835, 0.2377, 0.3586]], "relaxed_in": "r²SCAN", "starting_structure": "a guess, made by putting other elements into another crystal's structure, and relaxing or resizing it with learned potentials"}, "ground_state": {"method": "r²SCAN", "program": "dft", "energy_above_hull_meV_per_atom": 0, "magnetic_order": "antiferromagnetic", "kind_of_order_is_decided_in_this_method": false}, "notes_on_the_results": {"notes": ["Every transition is moved up by 1.62 eV, which makes the least direct gap 2.26 eV, as in HSE06. That is also its band gap.", "The transition across r²SCAN's least direct gap, at Γ, is forbidden or nearly so: its Kane energy 2|p|²/m is under 0.01 eV. No transition at that point up to 3.0 eV higher has a mean Kane energy of 1 eV. But absorption is strong just above that gap, so the transition across the least direct gap doesn't describe the edge.", "The polarisations' onsets lie close together: their spread, from where one reaches 1 per μm to where all do, is 0.02 eV.", "Up to 9 eV, the mean ε₂, smoothed by 0.1 eV, has peaks of 0.20 at 3.3 eV, 0.87 at 5.2 eV and 1.2 at 6.1 eV.", "The mean index doesn't rise from 656 nm to 486, where it is 1.71 and 1.66, so it has no Abbe number.", "Sunlight (AM1.5G) offers 9.6 mA/cm² above the band gap of 2.26 eV, of which a film 500 nm thick on a mirror, with no reflection at its front, absorbs 5.0. With only the radiative loss of a perfect absorber with that gap, a film's efficiency would be 8.9%. That is as uncertain as the absorption near the edge.", "The shift exceeds the gap that it corrects, so the strength of the absorption near the edge is uncertain. Where that absorption is strong, the index is uncertain too, even at long wavelengths. In a magnet one shift for all transitions is crude, and those within an ion's own shell, which colour many such crystals, are missing. If p, d or f levels of Ir form a band edge, spin–orbit coupling mixes them, which can brighten a weak or forbidden transition, though not one that parity forbids.", "The remaining notes are on the crystal's structure and ground state.", "The magnetic order is undecided, since the lowest states are too close to rank with confidence.", "The gap depends on the order: in r²SCAN and on the same k-points, another state, with a net moment of 1.0 μB per formula unit, has a gap that is 0.15 eV narrower.", "The ground state's band edges weren't searched for again with spin–orbit coupling, so its gap with that may be too wide.", "Without a U, the gap in r²SCAN of a compound with moments on an open d shell can be several times too narrow."]}, "run_times": {"this_property": ["HSE06 single point with band energies (36 atoms, 18 k-points, bands at 8 k-points, spin-polarised): 2.1 min on 32 vCPUs (AMD EPYC).", "r²SCAN single point with independent-particle optics (36 atoms, 80 k-points, 303 bands, k·p interpolation between the k-points, spin-polarised): 3.5 min on 16 vCPUs (AMD EPYC).", "r²SCAN single point with independent-particle optics (36 atoms, 80 k-points, 1 k-point for the optics, 86 empty bands, spin-polarised): 2.8 min on 16 vCPUs (AMD EPYC).", "Together these used 2.8 vCPU-hours."]}}